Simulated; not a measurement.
{"formula": "BaPd2PtIn4", "space_group": "R-3m", "property": "electric field gradients and quadrupole couplings", "method": {"name": "r²SCAN", "program": "our DFT code", "known_error": "These runs use's own PAW data, which differ from the ground state's."}, "notes": ["The gradients are for atoms at rest. Vzz is the tensor's principal value of largest size. A coupling is the size of eQVzz/h, for the isotope's tabulated quadrupole moment Q (Stone, IAEA, INDC(NDS)-0833, 2021). A site's number counts its element's sites in the structure's order.", "Spin–orbit coupling is left out, which can move the gradients at and beside Pt and In. In our tests it moved some heavy elements' by next to nothing, and Bi's in Bi₂Se₃ by over half.", "We haven't compared a gradient at Pt with measurement, so the known error doesn't cover it."], "caution": "Some of these results are doubtful; see the notes after them.", "structure": {"cell": {"a": 4.579, "c": 31.072}, "sites": [["Ba", "3a", 0, 0, 0], ["Pd", "6c", 0, 0, 0.2283], ["Pt", "3b", 0, 0, 0.5], ["In", "6c", 0, 0, 0.1348], ["In", "6c", 0, 0, 0.4087]], "relaxed_in": "r²SCAN", "starting_structure": "a calculated one from the Alexandria database"}, "values": {"sites": {"Ba": {"Vzz_1e21_V_per_m2": 0.63, "asymmetry": 0.0, "isotope": "137Ba", "quadrupole_coupling_size_MHz": 3.58, "highest_NQR_line_MHz": 1.79}, "Pd": {"Vzz_1e21_V_per_m2": -0.94, "asymmetry": 0.0, "isotope": "105Pd", "quadrupole_coupling_size_MHz": 14.9, "highest_NQR_line_MHz": 4.48}, "Pt": {"Vzz_1e21_V_per_m2": -1.84, "asymmetry": 0.0, "Vzz_axis": "along c (towards a neighbouring In)"}, "In1": {"Vzz_1e21_V_per_m2": 10.8, "asymmetry": 0.0, "isotope": "115In", "quadrupole_coupling_size_MHz": 202, "highest_NQR_line_MHz": 33.6}, "In2": {"Vzz_1e21_V_per_m2": -7.05, "asymmetry": 0.0, "isotope": "115In", "quadrupole_coupling_size_MHz": 132, "highest_NQR_line_MHz": 21.9}}}, "ground_state": {"method": "r²SCAN", "program": "our DFT code", "energy_above_hull_meV_per_atom": 80, "magnetic_order": "none"}, "notes_on_the_results": {"notes": ["By Löwdin's projections in our DFT code, Pt's d orbitals hold 9.14 electrons, and dxy + dx²−y² − (dxz + dyz)/2 − dz² is +0.02, with z along the axis of Vzz. These counts move charge from anions to cations, so they compare only between sites with like neighbours, and to about 0.03 electron. A positive imbalance makes Vzz more positive, but uneven p orbitals, which aren't counted, often outweigh it.", "The gradient at Pd and Pt is what is left of large parts that cancel. In our repeats of gradients over 0.3 × 10²¹ V/m² that passed our other checks, our DFT code's and VASP's sizes differed by over a quarter at 3 of 36 sites of Pd.", "At Ba, Pd, In1 and In2, a coarser mesh of k-points may change the gradient by up to a quarter, or by 0.04 × 10²¹ V/m² where it is small."]}, "run_times": {"this_property": ["Our DFT code, r²SCAN single point with electric field gradients (8 atoms, 2,700 k-points): 1.9 min on 4 vCPUs (Intel Xeon).", "Our DFT code, r²SCAN single point with electric field gradients on a coarser k-mesh as a check (8 atoms, 1,058 k-points): 46 s on 4 vCPUs (Intel Xeon).", "Our DFT code, r²SCAN single point (8 atoms, 578 k-points): 34 s on 4 vCPUs (Intel Xeon).", "Together these used 13 vCPU-minutes."]}}